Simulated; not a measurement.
{"material": "amorphous Zr₉₂Al₈ oxynitride with 41% N", "family": "amorphous high-κ oxides", "design": {"base": "Zr", "second": "Al", "second_percent": 8, "third": null, "third_percent": 0, "fourth": null, "fourth_percent": 0, "nitrogen": 41}, "nominal_atomic_percent": {"Al": 3.05, "N": 25.39, "O": 36.54, "Zr": 35.03}, "method": "One cell of this glass, which learned potentials quenched from the melt and DFT then relaxed. One cell's values scatter about the glass's. Springs kept the hot anions from pairing. So fast a quench leaves more disorder than a real glass has, and the composition may really crystallise or unmix. VASP then calculated the cells in r²SCAN+rVV10 at one k-point, without spin. A cell counts as relaxed if no force is over 0.15 eV/Å. A learned potential proposes how the ions follow a strain or a field, and directions in which it slides are pinned. That can leave one cell's modulus a fifth too high. The moduli are Voigt's averages, an upper bound. Neighbours are counted within 1.32 times the cation's usual distance to its three nearest anions, and their means are over the cations. The mean bond length averages each kind of bond's median. The formation energy is from the elements' crystals and molecules, whose runs had their own cutoff and k-meshes, with no correction. The electrons' responses are plain r²SCAN's. The spectrum is of independent electrons on a finer mesh, with the empty bands raised by HSE06's shift. Tauc's line is fitted where α is 30,000 to 200,000 per cm, and no gap is given where it ends well below the cells' lowest transitions. The index is at 633 nm, from ε∞ in a finite field, with that spectrum's dispersion.", "check_against_measurements": {"summary": "Against measurements on dense films and bulk glasses of oxides and oxynitrides, this method's mean error, and its root-mean-square error in a change, were: density 1% low and 5% (45 cases); Young's modulus 18% low and 21% (29 cases); index 1% high and 3% (34 cases); dielectric constant κ 3% low and 37% (76 cases); Tauc gap 13% low and 23% (31 cases, and 1 with no value). Over amorphous materials of all sorts, they were 1% high and 2% for 50 bond lengths, and 1% high and 13% for 53 coordination numbers. No formation energy or thermal conductivity was compared.", "properties": {"density": {"bar": "met", "least_change_taken_as_resolved": "12%"}, "Young's modulus": {"bar": "missed, with an error in a change of 21% (23% among films), against a bar of 11% and 64% for predicting no change", "least_change_taken_as_resolved": "26%"}, "refractive index": {"bar": "missed, with an error in a change of 4.1% among films, against a bar of 3.5% and 19% for predicting no change", "least_change_taken_as_resolved": "7%"}, "dielectric constant κ": {"bar": "missed, with an error in a change of 37% (45% among films), against a bar of 15% and 90% for predicting no change", "least_change_taken_as_resolved": "57%"}, "Tauc gap": {"bar": "missed, with an error in a change of 23%, against a bar of 9% and 39% for predicting no change", "least_change_taken_as_resolved": "26%"}, "mean bond length": {"bar": "missed, with an error in a change of 2.7% among films, against a bar of 2% and 22% for predicting no change", "least_change_taken_as_resolved": "4%"}, "mean coordination number": {"bar": "missed, with an error in a change of 13% (15% among films), against a bar of 10% and 69% for predicting no change", "least_change_taken_as_resolved": "17%"}}}, "known_limit": "In the comparison with measurements, five of nine films with much La or Zr had a calculated κ of 1.6 to 1.8 times the measured one, though two of LaLuO₃ had a third too little. So a rise in κ that comes from adding either may not be real.", "atoms_in_the_cell": {"Al": 3, "N": 25, "O": 37, "Zr": 35}, "density_g_per_cm3": 5.399, "youngs_modulus_gpa": 164.739, "mean_coordination": 5.921, "mean_bond_length_angstrom": 2.14, "formation_energy_ev_per_atom": -2.767, "static_dielectric_constant": 24.473, "refractive_index": 2.487, "tauc_gap_ev": 3.224, "bulk_modulus_gpa": 134.575, "shear_modulus_gpa": 63.558, "electronic_dielectric_constant": 5.786, "hse06_gap_between_levels_at_gamma_ev": 3.014, "failures": [], "structure_from_the_learned_potential": {"cubic_cell_side_angstrom": 10.915, "positions_angstrom": {"Al": [[1.308, 9.263, 1.334], [3.575, 4.737, 2.345], [7.551, 6.374, 3.525]], "N": [[9.509, 4.767, 9.655], [7.73, 8.95, 9.919], [0.866, 9.725, 10.451], [8.793, 9.25, 5.945], [8.639, 1.892, 6.521], [7.34, 7.204, 7.23], [1.757, 5.21, 2.975], [9.975, 2.181, 1.48], [5.208, 5.898, 8.36], [1.739, 2.851, 1.14], [2.275, 7.745, 0.608], [4.75, 2.658, 10.815], [6.471, 0.656, 8.996], [2.155, 10.481, 2.469], [9.206, 10.237, 0.657], [4.384, 3.178, 2.964], [3.06, 3.919, 8.471], [0.174, 4.61, 7.304], [3.944, 5.241, 0.507], [10.429, 7.697, 8.028], [3.745, 0.768, 4.44], [2.486, 3.866, 5.712], [2.202, 7.06, 8.348], [7.154, 3.998, 0.631], [6.916, 3.696, 8.269]], "O": [[2.638, 6.721, 5.659], [0.308, 9.726, 5.575], [5.108, 9.147, 4.685], [5.593, 8.928, 1.682], [1.15, 2.296, 9.453], [4.676, 0.57, 1.668], [8.488, 4.886, 6.29], [8.954, 7.03, 4.331], [2.714, 9.444, 5.363], [10.334, 3.936, 4.447], [5.186, 8.932, 7.39], [7.889, 6.988, 1.884], [7.489, 4.647, 3.529], [6.251, 3.172, 5.587], [8.205, 9.562, 3.058], [9.343, 2.123, 9.474], [10.289, 0.169, 3.814], [3.223, 0.044, 9.83], [4.752, 5.988, 2.873], [4.603, 8.28, 10.206], [4.372, 1.611, 6.913], [10.208, 4.858, 1.494], [2.142, 9.799, 7.866], [0.225, 8.226, 2.395], [0.785, 1.116, 6.929], [6.307, 10.913, 6.076], [9.951, 10.626, 8.562], [6.418, 7.081, 4.693], [4.734, 5.316, 5.71], [1.53, 2.021, 3.73], [10.251, 7.088, 10.843], [7.608, 1.924, 3.288], [3.455, 8.084, 2.924], [7.075, 0.959, 0.789], [0.198, 7.113, 5.373], [6.779, 6.364, 10.409], [1.163, 5.05, 10.607]], "Zr": [[2.861, 3.719, 10.493], [0.809, 6.392, 1.414], [0.315, 5.968, 8.945], [9.25, 6.967, 6.493], [9.875, 8.812, 9.814], [2.703, 8.63, 9.617], [6.448, 5.255, 6.799], [4.245, 7.25, 1.106], [4.349, 7.101, 4.479], [1.481, 8.221, 6.6], [4.242, 9.966, 3.014], [5.019, 0.712, 10.463], [7.559, 8.872, 1.171], [1.195, 0.271, 9.053], [9.775, 0.12, 6.56], [1.077, 5.226, 4.998], [8.237, 0.476, 10.023], [8.258, 3.279, 4.714], [8.466, 5.535, 0.417], [8.965, 0.601, 2.28], [6.784, 8.838, 5.935], [9.003, 3.62, 7.992], [6.211, 7.772, 8.921], [6.528, 1.725, 7.227], [1.541, 3.067, 7.357], [3.422, 5.584, 7.4], [4.25, 10.562, 6.263], [10.624, 3.217, 10.732], [3.007, 1.702, 2.23], [0.302, 3.272, 2.685], [1.537, 0.072, 4.392], [9.854, 8.854, 4.081], [6.243, 2.666, 1.792], [5.796, 4.494, 9.967], [4.208, 2.821, 5.073]]}}, "structure_relaxed_by_dft": {"cubic_cell_side_angstrom": 10.904, "positions_angstrom": {"Al": [[1.313, 9.305, 1.296], [3.584, 4.738, 2.32], [7.508, 6.207, 3.574]], "N": [[9.619, 4.751, 9.66], [7.739, 8.969, 9.884], [0.877, 9.716, 10.376], [8.794, 9.266, 5.939], [8.605, 1.903, 6.544], [7.405, 7.118, 7.231], [1.777, 5.233, 2.968], [10.001, 2.145, 1.527], [5.161, 5.815, 8.361], [1.768, 2.906, 1.134], [2.278, 7.765, 0.594], [4.632, 2.726, 10.479], [6.467, 0.611, 8.992], [2.249, 10.501, 2.397], [9.215, 10.179, 0.632], [4.386, 3.195, 2.972], [2.305, 4.411, 8.525], [10.839, 4.816, 7.109], [3.991, 5.235, 0.497], [10.513, 7.636, 8.023], [3.771, 0.748, 4.428], [2.382, 3.884, 5.746], [2.266, 7.205, 8.28], [7.175, 3.962, 0.639], [6.866, 3.68, 8.266]], "O": [[2.612, 6.745, 5.633], [0.323, 9.777, 5.609], [5.166, 9.11, 4.645], [5.662, 8.955, 1.623], [1.16, 2.297, 9.446], [4.792, 0.707, 1.703], [8.369, 4.78, 6.241], [8.903, 6.905, 4.393], [2.736, 9.394, 5.283], [10.304, 3.907, 4.443], [5.212, 8.836, 7.345], [7.824, 6.839, 1.954], [7.373, 4.457, 3.462], [6.195, 3.124, 5.587], [8.225, 9.456, 3.021], [9.327, 2.121, 9.498], [10.345, 0.075, 3.737], [3.26, 0.018, 9.897], [4.74, 5.995, 2.856], [4.639, 8.222, 10.178], [4.337, 1.605, 6.915], [10.201, 4.824, 1.552], [2.293, 9.9, 7.787], [0.268, 8.305, 2.438], [0.723, 1.16, 6.954], [6.305, 10.856, 6.117], [9.943, 10.622, 8.563], [6.371, 6.914, 4.759], [4.637, 5.219, 5.679], [1.573, 2.005, 3.724], [10.105, 7.146, 0.074], [7.661, 1.811, 3.387], [3.522, 8.128, 2.881], [7.141, 1.077, 0.794], [0.181, 7.208, 5.312], [6.867, 6.377, 10.387], [1.159, 5.16, 10.746]], "Zr": [[2.804, 3.788, 10.444], [0.76, 6.451, 1.439], [0.505, 5.884, 8.902], [9.339, 6.726, 6.523], [9.881, 8.763, 9.744], [2.773, 8.72, 9.606], [6.373, 5.222, 6.743], [4.254, 7.258, 1.087], [4.321, 7.11, 4.446], [1.478, 8.28, 6.606], [4.334, 10.005, 2.98], [5.059, 0.785, 10.469], [7.617, 8.721, 1.16], [1.235, 0.312, 8.991], [9.756, 0.119, 6.575], [1.077, 5.312, 4.929], [8.239, 0.426, 10.03], [8.305, 3.2, 4.796], [8.504, 5.499, 0.436], [8.977, 0.518, 2.255], [6.821, 8.759, 5.916], [8.888, 3.617, 8.076], [6.262, 7.74, 8.901], [6.458, 1.684, 7.24], [1.243, 3.197, 7.261], [3.375, 5.667, 7.38], [4.242, 10.513, 6.25], [10.619, 3.17, 10.765], [3.019, 1.711, 2.211], [0.314, 3.267, 2.712], [1.562, 0.02, 4.323], [9.852, 8.786, 4.148], [6.394, 2.74, 2.028], [5.82, 4.476, 10.02], [4.164, 2.835, 5.088]]}}, "run_times": ["melt and quench on the learned potential PET-MAD-S 1.6 (with VASP's single points, to correct its pressure), 6 runs (97 to 100 atoms): 6,490 to 10,380 s each on 4 vCPUs (AMD EPYC).", "r²SCAN+rVV10 relaxation in VASP, 6 runs (97 to 100 atoms): 478 to 1,102 s each on 16 vCPUs (AMD EPYC, Intel Xeon).", "r²SCAN response to a field in VASP, 4 runs (97 to 100 atoms): 1,044 to 2,534 s each on 16 vCPUs (AMD EPYC, Intel Xeon).", "r²SCAN+rVV10 force constants in VASP, 4 runs (97 to 100 atoms): 469 to 1,077 s each on 16 vCPUs (AMD EPYC, Intel Xeon).", "r²SCAN+rVV10 elastic constants in VASP, 6 runs (97 to 100 atoms): 580 to 1,134 s each on 16 vCPUs (AMD EPYC, Intel Xeon).", "HSE06 levels in VASP, 4 runs (97 to 100 atoms): 178 to 297 s each on 16 vCPUs (AMD EPYC, Intel Xeon).", "r²SCAN optical spectrum in VASP, 4 runs (97 to 100 atoms): 522 to 1,133 s each on 16 vCPUs (AMD EPYC, Intel Xeon)."]}